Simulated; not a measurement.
{"formula": "CsNpVCl6", "space_group": "P312", "property": "relaxed structure and formation energy", "method": {"name": "r²SCAN+U (U = 1 eV on Np and 1 eV on V)", "program": "dft", "known_error": "On 18 oxides and halides of Np and Pu in our tests, each left out of the fit of its elements' energies, it missed measured formation enthalpies by 0.04 eV per atom on average, but, partly against estimated enthalpies, it put some halides 0.05 to 0.27 too low."}, "notes": ["A learned potential took the relaxation's first steps, and DFT finished it. No distortion of lower symmetry was looked for, except any that an order of spins or orbitals brings, so the crystal may be unstable against one.", "The values with spin–orbit coupling rest on a further run, with no atom moved and the spins started along c. All the others leave it out.", "The hull is built from a list of measured and predicted phases of these elements, in the same method. Most of those were relaxed by a learned potential and then loosely by DFT, which in a few left the potential's cell as it was.", "The energies of the metals with a U, and of O₂, F₂ and Cl₂, each have a shift that is fitted to measured formation enthalpies.", "In our tests on halides, partly against estimated enthalpies, the method favoured trivalent Np too much, by up to 0.25 eV per atom, which bears on the energy above the hull.", "The formation energy is relative to bcc Cs, Np's fitted energy, V's fitted energy and Cl₂'s fitted energy.", "Our list of phases has no other structure of this formula, so none was compared.", "The moments on neptunium are the spins alone, without the orbital moment, which opposes the spin and is usually as large or larger. The real moments on neptunium, and their order, may be quite different, or they may vanish.", "Neptunium has no stable isotope, so this crystal is radioactive.", "The formation energy isn't corrected for spin–orbit coupling.", "In our tests on five chlorides and bromides, the gap in r²SCAN with a U was up to 1.5 eV too narrow.", "r²SCAN+U can choose the wrong magnetic order, or give one to a crystal that really has none."], "caution": "Some of these results are doubtful; see the notes after them.", "values": {"formation_energy_eV_per_atom": -2.113, "energy_above_hull_meV_per_atom": 68, "band_gap_eV": 2.71, "gap_is_direct": false, "least_direct_gap_eV": 2.74, "density_g_per_cm3": 3.32, "volume_Å3_per_atom": 35.2, "magnetic_order": "ferromagnetic", "kind_of_order_is_decided_in_this_method": false, "net_moment_μB_per_formula_unit": 7.0, "band_gap_with_spin_orbit_eV": 2.76, "dimensions_of_bonding": 3, "is_polar": false, "nearest_neighbours_Å": {"V–Cl": 2.52, "Np–Cl": 2.76, "Cs–Cl": 3.49}, "neighbours": {"Cs": "6 Cl at 3.49 Å [CsCl₆ octahedron, angles 76 to 107°]", "Np": "6 Cl at 2.76 Å [NpCl₆ octahedron, angles 79 to 96°]", "V": "6 Cl at 2.52 Å [VCl₆ octahedron, angles 88 to 96°]", "Cl": "1 V at 2.52 Å, 1 Np at 2.76 Å and 1 Cs at 3.49 Å"}, "shortest_distances_of_other_pairs_Å": {"Np–V": 3.93}, "lowest_mixture_of_other_formulas": [{"formula": "CsVCl3", "space_group": "P6_3/mmc", "share_of_atoms": 0.556, "formation_energy_eV_per_atom": -1.959, "structure_is_from": "the Materials Project"}, {"formula": "NpCl3", "space_group": "P6_3/m", "share_of_atoms": 0.444, "formation_energy_eV_per_atom": -2.461, "structure_is_from": "the Materials Project"}], "energy_above_that_mixture_meV_per_atom": 68}, "structure": {"cell": {"a": 6.802, "c": 7.907}, "sites": [["Cs", "1a", 0, 0, 0], ["Np", "1d", "1/3", "2/3", 0.5], ["V", "1f", "2/3", "1/3", 0.5], ["Cl", "6l", 0.3791, 0.0267, 0.3092]], "relaxed_in": "r²SCAN+U (U = 1 eV on Np and 1 eV on V)", "before_relaxation": {"source": "a calculated one from the Alexandria database", "space_group": "P312", "cell": {"a": 6.737, "c": 7.979}, "sites": [["Cs", "1a", 0, 0, 0], ["Np", "1d", "1/3", "2/3", 0.5], ["V", "1f", "2/3", "1/3", 0.5], ["Cl", "6l", 0.3795, 0.0284, 0.3118]]}}, "notes_on_the_results": {"notes": ["Through its 6 Cl, Np shares edges with 3 V. Through its 6 Cl, V shares edges with 3 Np. That count leaves out Cs.", "The magnetic order is undecided, since the lowest states are too close to rank with confidence.", "Occupations of the f and d shells' natural orbitals, out of 1 for each spin, with U = 1 eV on Np and 1 eV on V: Np, majority 1.00 × 4, 0.04 × 2, 0.01 and minority 0.03 × 3, 0.01 × 3, 0.00; V, majority 0.99 × 2, 0.98, 0.15 × 2 and minority 0.12 × 2, 0.03 × 3. These 5f orbitals are found without spin–orbit coupling, which would mix them, so the real states are combinations of them.", "The electrons with a U may settle in several states, and this is the lowest that a search found in this cell.", "The band gap is indirect, from L to A. Both edges of the gap belong to the majority spin. The least direct gap within one spin lies at L."]}, "run_times": {"relaxation_and_ground_state": ["The learned potential PET-OMat, first guess at the structure, which DFT may not use (9 atoms): 7 s on 4 vCPUs (AMD EPYC).", "r²SCAN+U single point, 9 runs (spin-polarised): from 30 s (9 atoms, 3×3×3 k-mesh, light settings) to 63 s (18 atoms, 32 k-points, light settings) on 4 vCPUs (Intel Xeon), summing to 7.2 min.", "r²SCAN+U single point, 4 runs (18 atoms, spin-polarised, light settings): from 18 s to 26 s (both of those: 24 k-points) on 16 vCPUs (Intel Xeon), summing to 90 s.", "r²SCAN+U search for the lowest filling of the orbitals, 2 runs (9 atoms, 12 k-points, spin-polarised, light settings): 12 to 38 s each on 4 vCPUs (Intel Xeon).", "r²SCAN+U relaxation, 4 runs (spin-polarised): from 49 s (9 atoms, 48 k-points, 6 steps) to 68 s (18 atoms, 75 k-points, 2 steps) on 16 vCPUs (Intel Xeon), summing to 3.9 min.", "r²SCAN+U single point with band energies (9 atoms, 150 k-points, bands at 35 k-points, spin-polarised): 47 s on 16 vCPUs (Intel Xeon).", "r²SCAN+U single point with band energies, 2 runs (9 atoms, spin-polarised): 55 s (3×3×3 k-mesh, bands at 13 k-points) and 1.9 min (150 k-points, bands at 8 k-points) on 4 vCPUs (Intel Xeon).", "r²SCAN+U+SOC single point with band energies (9 atoms, 3×3×3 k-mesh, bands at 13 k-points): 1.9 min on 16 vCPUs (Intel Xeon).", "Together these used 2.9 vCPU-hours."]}}